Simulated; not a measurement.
{"formula": "C7H8N2O2", "space_group": "Cc", "property": "relaxed structure and formation energy", "method": {"name": "r²SCAN+rVV10", "program": "dft", "known_error": "On molecular and organic crystals with hydrogen in our tests, none with a Hubbard U, it put 14 formation energies 0.1 eV per atom below their measured enthalpies, and made volumes 5% too small, on average. Its competing phases and elements may have used any of our builds. Put on one zero, their energies agreed within 0.13 meV per atom in nine of ten, but about one magnetic run in fifty ended in another state."}, "notes": ["The hull is built from a list of measured and predicted phases of these elements, in the same method. Most of those were relaxed by a learned potential and then loosely by DFT, which in a few left the potential's cell as it was.", "The formation energy leaves out zero-point energy, which matters with so much hydrogen, and in our tests those of compounds rich in N–H bonds lay 0.06 to 0.19 eV per atom below their measured enthalpies.", "The cohesive energy is relative to free atoms, and not to free molecules.", "An organic compound can lie far above the hull and still keep, since its bonds change only over high barriers.", "The groups are judged by their atoms' distances, and leave out bonds to metals.", "A label such as C1 counts that element's sites, in the structure's order.", "The formation energy is relative to graphite, H₂ molecules, O₂ molecules and N₂ molecules.", "Our list of phases has no other structure of this formula, so none was compared.", "In a crystal of molecules, the gap in r²SCAN+rVV10 was typically 35 to 45% narrower than by G₀W₀ in our tests."], "values": {"formation_energy_eV_per_atom": -0.145, "energy_above_hull_meV_per_atom": 315, "cohesive_energy_eV_per_atom": 4.77, "band_gap_eV": 2.04, "gap_is_direct": true, "least_direct_gap_eV": 2.04, "density_g_per_cm3": 1.53, "volume_Å3_per_atom": 8.71, "magnetic_order": "none", "covalent_groups_of_non_metals_per_formula_unit": {"C7H8N2O2": 1}, "dimensions_of_bonding": 0, "is_polar": true, "nearest_neighbours_Å": {"H–N": 1.01, "C–H": 1.08, "O–N": 1.25, "C–N": 1.34, "C–C": 1.37}, "neighbours": {"C1 and C6": "2 C at 1.40 to 1.42 Å and 1 N at 1.34 to 1.41 Å", "C2, C3 and C4": "1 H at 1.08 Å and 2 C at 1.37 to 1.42 Å (C–C–C 119 to 121°)", "C5": "3 C (1 at 1.38, 1 at 1.42 and 1 at 1.49 Å)", "C7": "3 H (2 at 1.09 and 1 at 1.10 Å) and 1 C at 1.49 Å", "H1": "1 N at 1.02 Å, facing 1 O at 1.97 Å (N–H···O 173°)", "H2, H3, H4, H5, H6 and H8": "1 C at 1.08 to 1.10 Å", "H7": "1 N at 1.01 Å, facing 1 O at 2.19 Å (N–H···O 145°)", "O1 and O2": "1 N at 1.25 Å", "N1": "2 O at 1.25 Å (121° apart) and 1 C at 1.41 Å", "N2": "2 H at 1.01 and 1.02 Å (117° apart) and 1 C at 1.34 Å"}, "lowest_mixture_of_other_formulas": [{"formula": "NH3·H2O", "space_group": "Pbca", "share_of_atoms": 0.368, "formation_energy_eV_per_atom": -0.675}, {"formula": "C", "share_of_atoms": 0.342}, {"formula": "NH4CH2O2N", "space_group": "Ibam", "share_of_atoms": 0.289, "formation_energy_eV_per_atom": -0.731, "structure_is_from": "the Materials Project"}], "energy_above_that_mixture_meV_per_atom": 315}, "measured": ["Measured at 150 K: a = 10.807 Å, b = 11.630 Å, c = 7.611 Å and β = 130.58° (Ferguson et al., Acta Crystallographica C, 2001; COD 2011827). The relaxed volume is 8.9% smaller. In the measured cell, the relaxed fractional coordinates put every atom but H within 0.09 Å of its measured place, and every H within 0.28 Å. A measured place of H is often rough, above all where it was found with X-rays, which hardly see H and put it too near the atom that it is bonded to.", "Measured: optical gap 2.49 eV (powder, diffuse reflectance).", "Measured: volume 9.56 Å³/atom (150 K, diffraction)."], "structure": {"cell": {"a": 10.573, "b": 11.379, "c": 7.262, "beta": 130.73}, "sites": [["C", "4a", 0, 0.0065, 0], ["C", "4a", 0.026, 0.1146, 0.5061], ["C", "4a", 0.1253, 0.0868, 0.0703], ["C", "4a", 0.1745, 0.1542, 0.5778], ["C", "4a", 0.2755, 0.0487, 0.1432], ["C", "4a", 0.3014, 0.0744, 0.6457], ["C", "4a", 0.4098, 0.1328, 0.2162], ["H", "4a", 0.0399, 0.4385, 0.263], ["H", "4a", 0.1034, 0.18, 0.0667], ["H", "4a", 0.1968, 0.2477, 0.5837], ["H", "4a", 0.3683, 0.2231, 0.1964], ["H", "4a", 0.4466, 0.1206, 0.1075], ["H", "4a", 0.4292, 0.325, 0.9563], ["H", "4a", 0.4538, 0.2009, 0.6868], ["H", "4a", 0.5232, 0.1192, 0.4058], ["O", "4a", 0.2354, 0.4742, 0.8573], ["O", "4a", 0.3232, 0.3456, 0.4247], ["N", "4a", 0.3464, 0.453, 0.4245], ["N", "4a", 0.4464, 0.1154, 0.7165]], "relaxed_in": "r²SCAN+rVV10", "before_relaxation": {"source": "a measured one from the Crystallography Open Database", "space_group": "Cc", "cell": {"a": 10.807, "b": 11.63, "c": 7.611, "beta": 130.58}, "sites": [["C", "4a", 0, 0.0039, 0], ["C", "4a", 0.0259, 0.1134, 0.5061], ["C", "4a", 0.1205, 0.0836, 0.066], ["C", "4a", 0.1728, 0.151, 0.5758], ["C", "4a", 0.268, 0.0464, 0.1359], ["C", "4a", 0.2955, 0.073, 0.6411], ["C", "4a", 0.3994, 0.13, 0.2057], ["H", "4a", 0.0154, 0.434, 0.2524], ["H", "4a", 0.1012, 0.1618, 0.0628], ["H", "4a", 0.191, 0.2295, 0.5796], ["H", "4a", 0.3587, 0.2071, 0.1781], ["H", "4a", 0.4319, 0.1157, 0.1165], ["H", "4a", 0.4455, 0.3343, 0.9639], ["H", "4a", 0.4553, 0.1861, 0.7168], ["H", "4a", 0.4916, 0.1206, 0.3672], ["O", "4a", 0.2424, 0.473, 0.8683], ["O", "4a", 0.3247, 0.3518, 0.4247], ["N", "4a", 0.3474, 0.4558, 0.4267], ["N", "4a", 0.4397, 0.1133, 0.7121]]}}, "notes_on_the_results": {"notes": ["DFT reaches this structure both by itself and after a learned potential has taken the relaxation's first steps. No distortion of lower symmetry was looked for, except any that an order of spins or orbitals brings, so the crystal may be unstable against one.", "Its volume ends 9% smaller than in the measured structure from which it began. The calculation leaves out thermal and zero-point expansion.", "The strongest bonds, judged by their lengths, form separate C₇H₈O₂N₂ groups, and the shortest contact between those is H–O at 1.97 Å. Between atoms other than H it is O–N at 2.98 Å.", "No moments survive from a start with parallel spins.", "The band gap is direct, at a point near k = (0.72, 0, −0.26). The conduction bands are as low at the zone-boundary point k = (0.5, 0.5, 0), to within 0.01 eV. Here k is in the reciprocal axes of the conventional cell."]}, "run_times": {"relaxation_and_ground_state": ["The learned potential PET-MAD, first guess at the structure, which DFT may not use (38 atoms): 24 s on 4 vCPUs (Intel Xeon).", "r²SCAN+rVV10 single point, 2 runs (38 atoms, 3×3×3 k-mesh, spin-polarised): 11 to 22 s each on 16 vCPUs (Intel Xeon).", "r²SCAN+rVV10 relaxation, 4 runs (38 atoms): from 8 s (32 k-points, 2 steps) to 28 s (3×3×3 k-mesh, 13 steps) on 16 vCPUs, summing to 65 s.", "r²SCAN+rVV10 single point with band energies, 2 runs (38 atoms, 32 k-points): 15 s (bands at 53 k-points) and 27 s (bands at 75 k-points) on 16 vCPUs.", "Together these used 39 vCPU-minutes."]}}